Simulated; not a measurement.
{"formula": "YSbO4", "space_group": "C2/c", "property": "band gap", "method": {"name": "HSE06, without phonons or spin–orbit coupling, but for the values that name the coupling", "program": "dft", "known_error": "In our tests on crystals other than halides to which it gave 4 to 6 eV, HSE06 missed 14 measured band gaps by 0.4 eV on average, nearly always too narrow, and 28 edges of absorption by as much, either way."}, "notes": ["The change that spin–orbit coupling makes to the gap is from HSE06 made self-consistent with it.", "Coordinates of k are in the reciprocal axes of the conventional cell."], "caution": "The crystal's structure or ground state is in some doubt; see the notes after the results.", "structure": {"cell": {"a": 6.941, "b": 10.93, "c": 5.039, "beta": 128.88}, "sites": [["Y", "4e", 0, 0.1414, 0.25], ["Sb", "4e", 0, 0.593, 0.25], ["O", "8f", 0.1591, 0.2901, 0.6628], ["O", "8f", 0.2316, 0.4682, 0.2291]], "relaxed_in": "r²SCAN", "starting_structure": "a calculated one from the Open Quantum Materials Database"}, "values": {"band_gap_eV": 4.13, "gap_type": "indirect", "valence_top_at": "zone-boundary point k = (0, 1, 0)", "conduction_bottom_at": "Γ", "least_direct_gap_eV": 4.24, "least_direct_gap_at": "Γ", "band_gap_with_spin_orbit_eV": 4.13, "least_direct_gap_with_spin_orbit_eV": 4.24}, "ground_state": {"method": "r²SCAN", "program": "dft", "energy_above_hull_meV_per_atom": 41, "band_gap_eV": 3.06, "band_gap_with_spin_orbit_eV": 3.06, "magnetic_order": "none"}, "notes_on_the_results": {"notes": ["The remaining notes are on the crystal's structure and ground state.", "The crystal lies 41 meV per atom above another structure of this formula, one from the Materials Project in space group P-1."]}, "run_times": {"this_property": ["HSE06 single point with band energies, 2 runs (12 atoms): 8 s (36 k-points, bands at 1 k-point) and 12 s (45 k-points, bands at 5 k-points) on 16 vCPUs (AMD EPYC).", "HSE06+SOC single point with band energies (12 atoms, 36 k-points, bands at 1 k-point): 59 s on 16 vCPUs (AMD EPYC).", "Together these used 21 vCPU-minutes."]}}